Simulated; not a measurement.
{"kind": "the pinning of a ferroelectric domain wall by a point defect", "material": "HfO₂", "phase": "the polar orthorhombic phase (Pca2₁), with its long axis a, its polar and spacer layers of oxygen stacked along b, and its polar axis c. Its non-polar parent is taken as the cubic fluorite", "condition": "on its own relaxed lattice", "wall": "180° wall on (010), with the tetragonal pattern reversed and the polar layers in register, which is locally Pbca", "domains": "B is A under the operation (a,b,−c) about a cation's site of the cubic fluorite. The tetragonal pattern is the oxygen columns' alternating shift along a.", "route": "As the wall moves, the threefold oxygens pass through the cations' plane, into the next tetrahedron along c. A layer that is half switched shears towards the monoclinic phase, and isn't counted as a form of this wall.", "defect": "Y in place of Hf, with a charge of −1", "site": "at (0, 0, 0) of the non-polar parent's cell", "method": "Plane-wave PAW DFT at 0 K, with no applied field and no zero-point energy, in our DFT code, whose builds are named with the runs below. The main method is r²SCAN+rVV10, on whose forces the structures were relaxed. The periodic cell has 168 sites and two walls, and is 35 Å long. Its vectors are held at the clean cell's, midway through a step. The defect repeats every 7.3 Å along the wall, one to 53 Å², and every energy is for that area. A uniform background balances its charge, with no correction. Its images make a charged sheet, whose field can attract a wall that is more polarisable than a domain. One wall was put at 4 places, 5.0 Å apart. At each, the defect began on its own site, wherever the switching had carried that, and its diffusion wasn't searched. Deep in a domain the defect lies 11.3 Å or more from either wall. Each time DFT relaxed it, the learned potential PET-MAD then relaxed 11 shaken copies, and DFT tried the lowest other forms that it found, and those from the wall's other places, if any. PET-MAD also relaxed up to 10 starts each time with one nearby oxygen moved by about 1 Å. DFT tried up to three low forms from those, and any like forms from the other places, short of a hop, which lowered none of the structures. A wall's stated distance leaves out any slide or lean of under a fifth of a step. At its lowest place, the host's moves and any empty site count from a clean cell whose wall lies only about there, which can shift them by 0.1 Å or more. A climbing elastic band joins each place to the next. It began on the clean wall's path, and on another too where PET-MAD found a lower one from other orders of the moving rows. The values in r²SCAN, PBEsol, LDA and HSE06 are single points on the main method's structures, stretched to each one's own lattice, which tend to agree better than separate relaxations would. Our DFT code's energies are on a shifted 2×2×1 k-mesh, at a cutoff of 540 eV (510 in HSE06). Its search for lower electronic states was on for each of those points, which were closed shells, without spin.", "numerical_checks": "For 55 cases in AlN, GaN and ZnO, a cell of 1.5 or 2 times the area, with longer columns, changed 54 bindings by 0.012 eV on average (7% of their mean size, and 0.15 eV at most, though some under 0.04 eV rose by half or more), and one by 0.22 eV, or 46% (GaN's N vacancy with a charge of +3, which took another form in the wider cell). But the barrier through the defect, less the clean wall's, fell in 46 of the 47 that have one, on average by about 100% of its mean size, and in nine enough to change its sign. For three defects in PbTiO₃, at 2.25 times the area, those two changes were 27% and 87%. For six at HfO₂'s Pbca wall, at twice the area, they were 7% and 104%, and for a charged vacancy the second changed sign. At another of HfO₂'s (010) walls three bindings fell by 8 to 38%, most for a charged vacancy that had held the wall partway through a step. So barriers, and such bindings, hold only for the cell that is named. Other walls of fluorites, and the niobates, hadn't been compared so. In 16 cases VASP's bindings on the same structures differed by 4% on average. Three times as many shaken copies changed none of 15 defects in AlN, HfO₂ and PbTiO₃ by over 1 meV, but shakes can miss a lower form altogether. Only fluorites can have had such starts, and the method says if they did. ", "series": ["The 180° wall on (010), with the tetragonal pattern reversed and the polar layers in register, which is locally Pbca, moving so that the threefold oxygens pass through the cations' plane, into the next tetrahedron along c, in HfO₂, on its own relaxed lattice, with a defect at (0, 0, 0) of the non-polar parent's cell, in a supercell of 168 sites, changing the defect", "The 180° wall on (010), with the tetragonal pattern reversed and the polar layers in register, which is locally Pbca, moving so that the threefold oxygens pass through the cations' plane, into the next tetrahedron along c, in HfO₂, with Y in place of Hf, with a charge of −1, at (0, 0, 0) of the non-polar parent's cell, changing the biaxial strain", "The 180° wall on (010), with the tetragonal pattern reversed and the polar layers in register, which is locally Pbca, moving so that the threefold oxygens pass through the cations' plane, into the next tetrahedron along c, in HfO₂, with Y in place of Hf, with a charge of −1, at (0, 0, 0) of the non-polar parent's cell, changing the cell's width", "The 180° wall on (010), with the tetragonal pattern reversed and the polar layers in register, which is locally Pbca, moving so that the threefold oxygens pass through the cations' plane, into the next tetrahedron along c, with Y in place of a cation, with a charge of −1, at (0, 0, 0) of the non-polar parent's cell, in a supercell of 168 sites, changing the crystal"], "lab_check": "No measured wall energy, barrier or binding energy was found for HfO₂ or ZrO₂, so these values are unchecked. Of the first twelve 180° walls calculated in Hf₀.₅Zr₀.₅O₂, the main method's lowest is the one that is locally Pbca, which is the one that has been imaged (PMC8814215). That is a weak test, since earlier calculations agree. A preprint's line scans find more La at two of HfO₂'s walls than in the domains (arXiv:2603.15041), and our mark, set beforehand, was that La paired with a vacancy binds by over 0.05 eV at more than half of the walls. It does so at four of the six that were calculated, one of them by only 0.07 eV, and the other two give no binding, since the vacancy hops. That too is weak, as it tests only a sign, and our rule for telling a hop was settled after those runs.", "frame": "The wall lies in the xy plane, with the domain A above it and B below, and a step moves it upwards, so that B grows. From the non-polar parent, A's cations are shifted against its anions towards +x, and B's towards −x, and at a 90° wall both towards +z as well. A row is a line of atoms along x.", "meanings": "The binding energy is how far the lowest of the wall's places lies below the defect deep in the domain that it prefers. It's about zero or negative for a defect that repels the wall. The highest climb is the largest rise from any place to a later one as the wall passes, where steps beyond those calculated are taken to have the clean barrier.", "binding_energy_eV": {"r²SCAN+rVV10": 0.042, "r²SCAN": 0.044, "PBEsol": 0.039, "LDA": 0.037, "HSE06": 0.044}, "energy_deep_in_B_less_that_deep_in_A_eV": {"r²SCAN+rVV10": 0.0, "r²SCAN": 0.0, "PBEsol": 0.0, "LDA": 0.0, "HSE06": 0.001}, "clean_wall's_barrier_eV": {"r²SCAN+rVV10": 0.826, "r²SCAN": 0.856, "PBEsol": 0.806, "LDA": 0.84, "HSE06": 0.93}, "barrier_of_the_step_through_the_defect_upwards_and_downwards_eV": {"r²SCAN+rVV10": [0.952, 0.909], "r²SCAN": [0.997, 0.962], "PBEsol": [0.928, 0.889], "LDA": [0.943, 0.897], "HSE06": [1.069, 1.043]}, "highest_climb_to_pass_the_defect_upwards_and_downwards_eV": {"r²SCAN+rVV10": [0.952, 0.91], "r²SCAN": [0.997, 0.962], "PBEsol": [0.928, 0.889], "LDA": [0.956, 0.919], "HSE06": [1.069, 1.043]}, "agreement": "The methods agree on the sign of the defect's binding energy to the wall, and span 16% of the largest value. The methods agree on the sign of the barrier of the step through the defect, as the mean of its two directions, less the clean wall's, and span 37% of the largest value. The methods agree on the sign of the highest climb to pass the defect, in the harder direction, less the clean wall's barrier, and span 18% of the largest value.", "as_the_wall_passes": {"states": ["defect deep in A", "wall 8.8 Å below the defect", "top of band 1", "wall 3.8 Å below the defect", "top of band 2", "wall 1.2 Å above the defect", "top of band 3", "wall 6.3 Å above the defect", "defect deep in B"], "energies_eV": {"r²SCAN+rVV10": [0.0, -0.004, 0.786, -0.042, 0.91, 0.001, 0.901, 0.001, 0.0], "r²SCAN": [0.0, -0.003, 0.816, -0.044, 0.953, -0.009, 0.925, 0.001, 0.0], "PBEsol": [0.0, -0.003, 0.773, -0.039, 0.889, 0.0, 0.879, 0.001, 0.0], "LDA": [0.0, -0.003, 0.805, -0.037, 0.906, 0.009, 0.919, 0.001, 0.0], "HSE06": [0.0, -0.002, 0.894, -0.044, 1.025, -0.018, 0.994, 0.001, 0.001]}}, "in_r²SCAN+rVV10": {"clean_wall_energy_mJ_per_m2": -39, "single_domain": {"lattice_Å": {"a": 5.231, "b": 5.018, "c": 5.043}, "change_of_polarisation_as_the_wall_passes_by_Berry_phases_µC_per_cm2": 136.1}, "deep_in_A": {"Y in place of Hf": {"distances_to_the_nearest_counter_ions_Å": [2.15, 2.22, 2.26, 2.28, 2.3, 2.31, 2.33, 3.17], "Bader_charge": 2.24}, "furthest_move_of_a_host_atom": "O, by 0.17 Å"}, "deep_in_B": {"Y in place of Hf": {"distances_to_the_nearest_counter_ions_Å": [2.15, 2.22, 2.26, 2.28, 2.3, 2.31, 2.33, 3.18], "Bader_charge": 2.24}, "furthest_move_of_a_host_atom": "O, by 0.17 Å"}, "at_the_lowest_of_the_wall's_places": {"Y in place of Hf": {"distances_to_the_nearest_counter_ions_Å": [2.16, 2.22, 2.25, 2.3, 2.31, 2.31, 2.33, 3.22], "Bader_charge": 2.25}, "furthest_move_of_a_host_atom": "O, by 0.18 Å"}}, "from_the_last_filled_level_to_the_first_empty_one_on_the_k-mesh_deep_in_A_deep_in_B_and_at_the_lowest_place_eV": {"about": "The charged sheet bends the bands across this cell, which can narrow these by 1 eV or more, and in a squat cell its images can widen them. So they're neither the crystal's gap nor a lone defect's level.", "r²SCAN+rVV10": [4.65, 4.65, 4.7], "HSE06": [5.73, 5.73, 5.78], "with_the_walls_and_no_defect": {"r²SCAN+rVV10": 5.1, "HSE06": 6.25}}, "structure_in_r²SCAN+rVV10": {"about": "The atoms within 3.9 Å of the defect at the lowest of the wall's places, in Å from it.", "atoms": ["Y 0.000 0.000 0.000", "O 0.720 -0.810 -1.869", "O -1.303 -1.450 1.063", "O 0.725 1.899 -0.967", "O -2.018 0.558 -0.942", "O 1.314 1.175 1.490", "O 1.306 -1.575 1.077", "O -1.300 1.271 1.457", "O -1.817 -2.049 -1.691", "O 3.165 0.529 -0.931", "Hf -2.526 2.301 0.045", "Hf 2.531 2.303 0.047", "Hf -2.519 -0.313 2.353", "Hf 2.525 -0.312 2.354", "Hf -0.006 -2.599 2.364", "O 0.677 -0.819 3.361", "Hf 0.010 2.647 2.345", "O 0.604 -3.366 -0.902", "Hf -2.511 -0.318 -2.659", "Hf 0.033 -2.562 -2.675", "Hf 2.560 -0.334 -2.667", "Hf 0.031 2.659 -2.659", "Hf -2.512 -2.929 0.047", "Hf 2.517 -2.930 0.045"]}, "run_times": ["r²SCAN+rVV10 relaxation of the unit cell in our DFT code, with starts or steps proposed by the learned potential PET-MAD, and its Berry phases (12 atoms): 73 s on 8 vCPUs (AMD EPYC).", "r²SCAN+rVV10 relaxations and elastic bands of a clean wall in our DFT code, with starts or steps proposed by the learned potential PET-MAD (84 atoms): 2,595 s on 8 vCPUs (AMD EPYC).", "r²SCAN+rVV10 single points in our DFT code, with a search for lower electronic states, 3 runs (84 to 168 atoms): 558 to 2,778 s each on 8 vCPUs (AMD EPYC).", "r²SCAN+rVV10 relaxations and elastic bands of the clean wall in the defect's cell, in our DFT code, with starts or steps proposed by the learned potential PET-MAD (168 atoms): 2,444 s on 16 vCPUs (AMD EPYC).", "r²SCAN+rVV10 relaxations of the defect with the wall at one place, in our DFT code, with starts or steps proposed by the learned potential PET-MAD, 6 runs (168 atoms): 224 to 296 s each on 8 vCPUs (AMD EPYC).", "r²SCAN+rVV10 relaxations in our DFT code, where the defect's forms at the wall's places differed, from each other's: 6 s on 8 vCPUs (AMD EPYC).", "a search by the learned potential PET-MAD for forms of the defect with one anion moved far, and r²SCAN+rVV10 relaxations in our DFT code of any low ones, 6 runs: 92 to 313 s each on 16 vCPUs (AMD EPYC, Intel Xeon).", "r²SCAN+rVV10 elastic bands of one step of the wall, in our DFT code, with starts or steps proposed by the learned potential PET-MAD, 3 runs (168 atoms): 1,439 to 1,641 s each on 8 vCPUs (AMD EPYC).", "r²SCAN relaxation of the unit cell in our DFT code, with starts or steps proposed by the learned potential PET-MAD, and its Berry phases (12 atoms): 61 s on 8 vCPUs (AMD EPYC).", "r²SCAN single points in our DFT code, with a search for lower electronic states, 2 runs (168 atoms): 1,211 to 2,574 s each on 8 vCPUs (AMD EPYC).", "PBEsol relaxation of the unit cell in our DFT code, with starts or steps proposed by the learned potential PET-MAD, and its Berry phases (12 atoms): 63 s on 8 vCPUs (AMD EPYC).", "PBEsol single points in our DFT code, with a search for lower electronic states, 2 runs (168 atoms): 417 to 487 s each on 8 vCPUs (AMD EPYC).", "LDA relaxation of the unit cell in our DFT code, with starts or steps proposed by the learned potential PET-MAD, and its Berry phases (12 atoms): 55 s on 8 vCPUs (AMD EPYC).", "LDA single points in our DFT code, with a search for lower electronic states, 2 runs (168 atoms): 275 to 477 s each on 8 vCPUs (AMD EPYC).", "HSE06 relaxation of the unit cell in our DFT code, with starts or steps proposed by the learned potential PET-MAD (12 atoms): 63 s on 8 vCPUs (AMD EPYC).", "HSE06 single points in our DFT code, with a search for lower electronic states, 2 runs (168 atoms): 107 to 192 s each on one H200."]}